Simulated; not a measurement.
{"formula": "Pt6Si5", "space_group": "P2_1/m", "property": "electric field gradients and quadrupole couplings", "method": {"name": "r²SCAN", "program": "dft", "known_error": "In our tests on 74 crystals, 83 quadrupole couplings of various elements lay typically 10% from the measured ones, and within 25% four times in five, though small ones can be far off."}, "notes": ["The gradients are for atoms at rest. Vzz is the tensor's principal value of largest size. A site's number counts its element's sites in the structure's order.", "Spin–orbit coupling is left out, which can move the gradients at and beside Pt. In our tests it moved some heavy elements' by next to nothing, and Bi's in Bi₂Se₃ by over half."], "caution": "Some of these results are doubtful; see the notes after them.", "structure": {"cell": {"a": 6.191, "b": 3.519, "c": 15.474, "beta": 93.41}, "sites": [["Pt", "2e", 0.0074, 0.25, 0.2816], ["Pt", "2e", 0.1979, 0.25, 0.9987], ["Pt", "2e", 0.2808, 0.25, 0.8219], ["Pt", "2e", 0.3405, 0.25, 0.1737], ["Pt", "2e", 0.5288, 0.25, 0.577], ["Pt", "2e", 0.8515, 0.25, 0.4479], ["Si", "2e", 0.2216, 0.25, 0.4263], ["Si", "2e", 0.2318, 0.25, 0.665], ["Si", "2e", 0.5647, 0.25, 0.9357], ["Si", "2e", 0.6846, 0.25, 0.7206], ["Si", "2e", 0.9457, 0.25, 0.1198]], "relaxed_in": "r²SCAN", "starting_structure": "a calculated one from the Materials Project"}, "values": {"sites": {"Pt1": {"Vzz_1e21_V_per_m2": null}, "Pt2": {"Vzz_1e21_V_per_m2": null}, "Pt3": {"Vzz_1e21_V_per_m2": null}, "Pt4": {"Vzz_1e21_V_per_m2": null}, "Pt5": {"Vzz_1e21_V_per_m2": null}, "Pt6": {"Vzz_1e21_V_per_m2": null}, "Si1": {"Vzz_1e21_V_per_m2": -3.77, "asymmetry": 0.87, "Vzz_axis": "along a (towards a neighbouring Pt)"}, "Si2": {"Vzz_1e21_V_per_m2": -4.65, "asymmetry": 0.48, "Vzz_axis": "at 28° to its shortest bond (to Pt)"}, "Si3": {"Vzz_1e21_V_per_m2": -2.21, "asymmetry": 0.72, "Vzz_axis": "at 15° to its shortest bond (to Pt)"}, "Si4": {"Vzz_1e21_V_per_m2": 3.66, "asymmetry": 0.72, "Vzz_axis": "at 83° to its shortest bond (to Pt)"}, "Si5": {"Vzz_1e21_V_per_m2": -3.07, "asymmetry": 0.03, "Vzz_axis": "towards a neighbouring Pt"}}}, "ground_state": {"method": "r²SCAN", "program": "dft", "energy_above_hull_meV_per_atom": 0, "magnetic_order": "none"}, "notes_on_the_results": {"notes": ["In 10²¹ V/m², Vzz comes out as +14.8 (asymmetry 0.77) at Pt1, +13.7 (asymmetry 0.88) at Pt2, +10.5 (asymmetry 0.36) at Pt3, +9.48 (asymmetry 0.84) at Pt4, +10.9 (asymmetry 0.58) at Pt5 and +14.9 (asymmetry 0.16) at Pt6. That isn't given as a value, since it's what is left of large parts that cancel, on which our codes have disagreed.", "By Löwdin's projections, Si1's p orbital along the axis of Vzz holds 1.02 electrons, and the two across it 0.91 each on average; Si2's p orbital along the axis of Vzz holds 1.08 electrons, and the two across it 0.86 each on average; Si4's p orbital along the axis of Vzz holds 0.88 electrons, and the two across it 0.95 each on average. These counts move charge from anions to cations, so they compare only between sites with like neighbours, and to about 0.03 electron. They can explain a change of tens of percent in a gradient, but no smaller one.", "Where the asymmetry is near 1, Vzz's sign and axis say little."]}, "run_times": {"this_property": ["r²SCAN single point with electric field gradients, 2 runs (22 atoms): 21 s (280 k-points) and 36 s (576 k-points) on 16 vCPUs (AMD EPYC).", "r²SCAN single point (22 atoms, 280 k-points): 26 s on 16 vCPUs (AMD EPYC).", "Together these used 22 vCPU-minutes."]}}